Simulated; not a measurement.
{"property": "migration barrier of a dopant or an impurity", "host": "Ta", "host_structure": "bcc", "guest": "He", "defect": "interstitial He", "definition": "The highest point of the lowest path that was found on which the guest can travel without end in at least one direction, counted from the defect's lowest form (a form is a relaxed local minimum). As for diffusion in equilibrium, the path needn't pass through that form, though a guest that starts there has to get out of it first. The guest may take a host atom's site while that atom stays beside it (within 3.3 Å for the lowest form, unless the path has a lower one, and about 4.7 Å on the way). It leaves out the energy to form the defect, and any trapping at others.", "method": "Plane-wave PAW DFT in our DFT code, on the host's r²SCAN lattice, with the supercell fixed and all atoms free. Forms were relaxed from many starts and joined by climbing-image elastic bands, in r²SCAN at 420 eV, in 128 sites with 2×2×2 k-points. In all it took 15 relaxations and 12 bands in r²SCAN. r²SCAN's barrier is from single points on the deciding structures, at 520 eV with 4×4×4 k-points. It has no spin polarisation. There is no zero-point, thermal, spin–orbit or added dispersion term.", "known_errors": "r²SCAN missed 13 measured barriers of H, C, N and O in elemental metals by 0.18 eV on average (at worst 0.60 too high). No compound was checked. The search can miss a lower form or path. A second one, with other random starts and twice the effort, moved 3 of 97 barriers by over 0.1 eV. VASP, on the same structures, came within 0.02 eV of 18 r²SCAN barriers of closed-shell defects in hosts with a gap, on average, and 0.11 at worst.", "migration_barrier_eV": {"r2SCAN": 0.1}, "r2SCAN_barrier_is_for_travel": "in all three dimensions", "directions": {"about": "These are r²SCAN's as relaxed, and those by extent count from form A. Directions and planes are in the conventional cell, and stand for their equivalents, which together may span more dimensions than one path does. All but the lowest had a lighter search, and so are upper bounds.", "r2SCAN_barriers_by_extent_of_travel_eV": {"in all three dimensions": 0.1}}, "path": {"about": "Structures and energies here are r²SCAN's as relaxed, before the final single points, and energies count from form A. A letter stands for all of a form's copies by symmetry, and a hop may be taken either way. Up to five of the lowest forms are listed, with those on the path. Other atoms than those named may lie well off their sites.", "forms": {"A": {"r2SCAN_energy_eV": 0.0, "is": "He between the sites. Nearest to the guest are 4 Ta at 2.01 to 2.02 Å."}}, "hops": [{"hop": 1, "between": ["A", "A"], "largest_moves": "He by 1.2 Å", "r2SCAN_energies_along_it_eV": [0.0, 0.06, 0.1, 0.06, 0.0], "is_the_highest": true}], "a_sequence_of_hops_that_repeats": [1], "at_the_highest_saddle": "Nearest to the guest are 3 Ta at 1.91 to 1.95 Å."}, "r2SCAN_as_relaxed_by_sites_in_the_supercell_eV": {"128": 0.1}, "structures": {"about": "The cells are the host's r²SCAN ones. The atoms are those within 4.5 Å of the guest, in Å from it, as r²SCAN relaxed them. The saddle needn't lie beside the lowest form.", "space_group": "Im-3m (229)", "conventional_cell_ang": [[3.305, 0.0, 0.0], [0.0, 3.305, 0.0], [0.0, 0.0, 3.305]], "supercell_ang": [[0.0, 13.219, 0.0], [13.219, 0.0, 0.0], [0.0, 0.0, -13.219]], "lowest_form": ["He 0.00 0.00 0.00", "Ta 0.00 1.79 -0.91", "Ta 0.00 -1.80 -0.91", "Ta 1.79 0.00 0.92", "Ta -1.79 0.00 0.92", "Ta 1.66 0.00 -2.51", "Ta -1.67 0.00 -2.51", "Ta 0.00 1.66 2.52", "Ta 0.00 -1.67 2.52", "Ta 3.31 1.65 -0.83", "Ta 3.31 -1.65 -0.83", "Ta -3.31 1.65 -0.83", "Ta -3.31 -1.65 -0.83", "Ta 1.65 3.31 0.84", "Ta -1.65 3.31 0.84", "Ta 1.65 -3.31 0.84", "Ta -1.65 -3.31 0.84", "Ta 0.00 1.66 -4.14", "Ta 0.00 -1.66 -4.14", "Ta 1.66 0.00 4.15", "Ta -1.66 0.00 4.15", "Ta 1.66 3.33 -2.50", "Ta -1.66 3.33 -2.50", "Ta 1.66 -3.33 -2.50", "Ta -1.66 -3.33 -2.50", "Ta 3.33 1.66 2.51", "Ta 3.33 -1.66 2.51", "Ta -3.33 1.66 2.51", "Ta -3.33 -1.66 2.51"], "highest_saddle": ["He 0.00 0.00 0.00", "Ta 1.35 0.00 1.35", "Ta -0.50 1.81 -0.50", "Ta -0.50 -1.82 -0.50", "Ta 1.24 0.00 -2.20", "Ta -2.20 0.00 1.24", "Ta -2.13 0.00 -2.13", "Ta 2.86 1.65 -0.47", "Ta -0.47 1.65 2.86", "Ta 2.86 -1.65 -0.47", "Ta -0.47 -1.65 2.86", "Ta 1.20 3.31 1.20", "Ta 1.20 -3.31 1.20", "Ta 1.20 3.32 -2.12", "Ta -2.12 3.32 1.20", "Ta 1.20 -3.32 -2.12", "Ta -2.12 -3.32 1.20", "Ta -0.46 1.65 -3.77", "Ta -3.77 1.65 -0.46", "Ta -0.46 -1.66 -3.77", "Ta -3.77 -1.66 -0.46", "Ta 2.89 1.67 2.89", "Ta 2.89 -1.67 2.89", "Ta -2.13 3.33 -2.13", "Ta -2.13 -3.33 -2.13"]}, "warnings_in_any_run_including_those_set_aside": {"cutoff_below_recommended": "The cutoff of 520 eV is below the recommended 700 eV."}, "run_times": ["a stretch of the search, which is many r²SCAN relaxations and elastic bands, in our DFT code, 2 runs (129 atoms): 3,687 to 6,531 s each on 32 vCPUs (AMD EPYC).", "r²SCAN single point, at the higher cutoff and on the finer mesh, in our DFT code, 2 runs (129 atoms): 492 to 546 s each on 16 vCPUs (AMD EPYC)."]}